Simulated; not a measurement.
{"material": "WSTe on phosphorene", "family": "stacked monolayers of unlike semiconductors", "design": {"first": "phosphorene", "second": "WSTe"}, "what": "The band offsets of one monolayer on another. The barrier for an electron is the second sheet's conduction edge less the first's, and for a hole the first's valence edge less the second's. Where a sheet's two faces are of different elements, the one named last faces the other sheet. A polar sheet's free structure may be given either way up. No sheet's stability was tested. Structures are Cartesian, in Å.", "method": "Each free sheet is relaxed in r²SCAN+rVV10 within its structure type, after a rough relaxation in PBEsol. Its band edges against the vacuum are HSE06's, with r²SCAN's shift by spin–orbit coupling. A slightly strained common cell, relaxed in r²SCAN+rVV10, adds the dipole that joining makes. It stands for a twisted or incommensurate stack, on which the spacing and binding depend. The sheets' mixing of states and screening of each other are left out, as are excitons, and an alloy is one ordered cell. All is in VASP, without spin polarisation.", "check_against_measurements": {"summary": "No barrier for electrons was scored against a measurement in this family. Five between dichalcogenides of Mo, W or Pt were missed by 0.07 eV on average (Baranowski 2017, Li 2021, Catanzaro 2023, Zhao 2024, Zhang 2025). The one that was found for another sheet, from MoS₂ into BN, is converted from two measurements for holes that disagree (Xing 2020, Huberich 2026), and the calculation is 1.3 eV under their mean. The barrier for holes failed its check, mostly through doubtful measurements that it missed by up to 2.8 eV, as from WSe₂ into SnS₂ (Zribi 2019). It was 0.4 to 0.5 eV too small into BN from three dichalcogenides (Ulstrup 2019, Sushko 2020, Magorrian 2022), and 0.4 too large from MoSe₂ into PbI₂ (Xiao 2020). From WS₂ into GaS it is 0.97 eV, against 0.58 for stoichiometric GaS and 0.92 for a sulphur-poor film (Lu 2021). The least change below is a guess from those misses. No binding energy was checked.", "properties": {"barrier for electrons": {"bar": "unchecked", "least_change_taken_as_resolved": "0.6 eV"}}, "failed": {"barrier for holes": "an error in a change of 1.12 eV, against a bar of 0.35 and 1.07 for predicting no change, mostly through three doubtful measurements among nine"}}, "first": {"name": "phosphorene", "formula": "P", "structure_type": "puckered, like black phosphorus", "edges_against_the_facing_vacuum_eV": {"r2SCAN": {"valence": -5.189, "conduction": -4.121}, "HSE06": {"valence": -5.442, "conduction": -3.887}, "HSE06_with_spin_orbit_shift": {"valence": -5.441, "conduction": -3.887}}, "edges_in_this_cell's_zone": ["0.09 Å⁻¹ from Γ", "Γ"], "gap_eV": 1.554, "least_direct_gap_eV": 1.555, "vacuum_rise_from_far_to_facing_side_eV": 0.0, "before_relaxing": {"symbols": ["P", "P", "P", "P"], "cell": [[3.2956, 0.0, 0.0], [0.0, 4.5368, 0.0], [0.0, 0.0, 16.0972]], "positions": [[0.0, 0.362944, 9.0972], [1.6478, 1.905456, 9.0972], [1.6478, 2.631344, 7.0], [0.0, -0.362944, 7.0]]}, "relaxed": {"symbols": ["P", "P", "P", "P"], "cell": [[3.280529, 0.0, 0.0], [0.0, 4.582374, 0.0], [0.0, 0.0, 16.082284]], "positions": [[0.0, 0.414175, 9.082284], [1.640265, 1.877012, 9.082284], [1.640265, 2.705361, 7.0], [0.0, 4.168199, 7.0]]}}, "second": {"name": "WSTe", "formula": "WTeS", "structure_type": "trigonal prisms, like MoS₂", "edges_against_the_facing_vacuum_eV": {"r2SCAN": {"valence": -4.419, "conduction": -3.064}, "HSE06": {"valence": -4.64, "conduction": -2.903}, "HSE06_with_spin_orbit_shift": {"valence": -4.597, "conduction": -2.948}}, "edges_in_this_cell's_zone": ["0.06 Å⁻¹ from Γ", "K"], "gap_eV": 1.649, "least_direct_gap_eV": 1.746, "vacuum_rise_from_far_to_facing_side_eV": -1.481, "before_relaxing": {"symbols": ["S", "W", "Te"], "cell": [[3.1702, 0.0, 0.0], [-1.5851, 2.745474, 0.0], [0.0, 0.0, 17.635568]], "positions": [[0.0, 1.830316, 7.0], [0.0, 0.0, 8.583144], [0.0, 1.830316, 10.635568]]}, "relaxed": {"symbols": ["S", "W", "Te"], "cell": [[3.349885, 0.0, 0.0], [-1.674943, 2.901086, 0.0], [0.0, 0.0, 17.371237]], "positions": [[-0.0, 1.934057, 7.0], [-0.0, 0.0, 8.476005], [-0.0, 1.934057, 10.371237]]}}, "alignment": "type II, with electrons in phosphorene and holes in WSTe, 0.86 eV apart", "barriers_from_first_into_second_eV": {"electron": 0.785, "hole": -0.689}, "stack": {"principal_strains": [[0.0245, 0.0139], [-0.0134, -0.0228]], "spacing_A": 3.725, "rigid_binding_meV_per_A2": 18.79, "rise_of_second_sheet_by_the_dipole_eV": -0.155, "before_relaxing": {"symbols": ["P", "P", "P", "P", "P", "P", "P", "P", "P", "P", "P", "P", "P", "P", "P", "P", "P", "P", "P", "P", "P", "P", "P", "P", "S", "W", "Te", "S", "W", "Te", "S", "W", "Te", "S", "W", "Te", "S", "W", "Te", "S", "W", "Te", "S", "W", "Te", "S", "W", "Te", "S", "W", "Te", "S", "W", "Te"], "cell": [[5.719494, 0.0, 0.0], [0.091892, 16.381528, 0.0], [0.0, 0.0, 22.954521]], "positions": [[4.232824, 13.404501, 9.082284], [4.484255, 11.167791, 9.082284], [5.170756, 10.674246, 7.0], [1.624509, 11.167791, 7.0], [2.311011, 10.674246, 9.082284], [2.562442, 8.437536, 9.082284], [3.248943, 7.943992, 7.0], [5.422189, 8.437536, 7.0], [0.389197, 7.943992, 9.082284], [0.640629, 5.707281, 9.082284], [1.32713, 5.213737, 7.0], [3.500376, 5.707282, 7.0], [4.186878, 5.213737, 9.082284], [4.438309, 2.977027, 9.082284], [5.12481, 2.483482, 7.0], [1.578562, 2.977027, 7.0], [2.265064, 2.483482, 9.082284], [2.516496, 0.246772, 9.082284], [3.294889, 16.134756, 7.0], [5.376243, 0.246772, 7.0], [0.435143, 16.134756, 9.082284], [0.686575, 13.898045, 9.082284], [1.373076, 13.404501, 7.0], [3.546322, 13.898046, 7.0], [4.196509, 13.275222, 15.954521], [3.25245, 14.913375, 14.478516], [4.196509, 13.275222, 12.583284], [1.327573, 11.63707, 15.954521], [0.383514, 13.275222, 14.478516], [1.327573, 11.63707, 12.583284], [4.178131, 9.998917, 15.954521], [3.234072, 11.63707, 14.478516], [4.178131, 9.998917, 12.583284], [1.309195, 8.360764, 15.954521], [0.365135, 9.998917, 14.478516], [1.309195, 8.360764, 12.583284], [4.159752, 6.722611, 15.954521], [3.215693, 8.360764, 14.478516], [4.159752, 6.722611, 12.583284], [1.290816, 5.084458, 15.954521], [0.346757, 6.722611, 14.478516], [1.290816, 5.084458, 12.583284], [4.141374, 3.446306, 15.954521], [3.197315, 5.084458, 14.478516], [4.141374, 3.446306, 12.583284], [1.272438, 1.808153, 15.954521], [0.328378, 3.446306, 14.478516], [1.272438, 1.808153, 12.583284], [4.122995, 0.17, 15.954521], [3.178936, 1.808153, 14.478516], [4.122995, 0.17, 12.583284], [1.345952, 14.913375, 15.954521], [0.31, 0.17, 14.478516], [1.345952, 14.913375, 12.583284]]}, "relaxed": {"symbols": ["P", "P", "P", "P", "P", "P", "P", "P", "P", "P", "P", "P", "P", "P", "P", "P", "P", "P", "P", "P", "P", "P", "P", "P", "S", "W", "Te", "S", "W", "Te", "S", "W", "Te", "S", "W", "Te", "S", "W", "Te", "S", "W", "Te", "S", "W", "Te", "S", "W", "Te", "S", "W", "Te", "S", "W", "Te"], "cell": [[5.719494, 0.0, 0.0], [0.091892, 16.381528, 0.0], [0.0, 0.0, 23.224811]], "positions": [[4.23521, 13.395591, 9.066163], [4.478043, 11.18469, 9.076575], [5.180181, 10.660742, 7.006995], [1.614731, 11.183182, 7.008509], [2.322204, 10.65939, 9.079071], [2.556189, 8.448719, 9.08362], [3.257674, 7.928346, 7.012291], [5.413018, 8.453287, 7.007761], [0.392747, 7.931739, 9.077371], [0.628935, 5.723008, 9.072824], [1.335663, 5.197855, 7.004432], [3.489581, 5.720726, 7.010232], [4.193306, 5.197456, 9.080604], [4.436355, 2.984923, 9.072128], [5.134876, 2.468109, 7.003989], [1.570065, 2.991861, 7.006674], [2.276408, 2.472721, 9.077694], [2.506926, 0.260283, 9.080641], [3.30363, 16.120512, 7.00868], [5.365847, 0.260308, 7.011979], [0.44229, 16.121775, 9.085248], [0.675054, 13.907487, 9.080761], [1.382054, 13.389558, 7.00882], [3.536393, 13.912965, 7.0], [4.198038, 13.274026, 16.224456], [3.251889, 14.916737, 14.726624], [4.199195, 13.273201, 12.809252], [1.329065, 11.635868, 16.224589], [0.383065, 13.277037, 14.727571], [1.326222, 11.639691, 12.799597], [4.179722, 9.998022, 16.224762], [3.230978, 11.63621, 14.725974], [4.177054, 9.994788, 12.801634], [1.310382, 8.360469, 16.224021], [0.362334, 10.002047, 14.725538], [1.31204, 8.36124, 12.80686], [4.162539, 6.722063, 16.224688], [3.214687, 8.361439, 14.72708], [4.161084, 6.723818, 12.798545], [1.292132, 5.083436, 16.224619], [0.345044, 6.723258, 14.725233], [1.294564, 5.081527, 12.803142], [4.142863, 3.445298, 16.224552], [3.195989, 5.088372, 14.727816], [4.140212, 3.44939, 12.808794], [1.274307, 1.807104, 16.224595], [0.326977, 3.446886, 14.726905], [1.26975, 1.804731, 12.801672], [4.124329, 0.169673, 16.224399], [3.175844, 1.808379, 14.724992], [4.126006, 0.16979, 12.798518], [1.348625, 14.913097, 16.224811], [0.307599, 0.171377, 14.726833], [1.348436, 14.914756, 12.804079]]}}, "run_times": ["r²SCAN+rVV10 relaxation of a free sheet in VASP, on 10×7 k-points (4 atoms): 327 s on 16 vCPUs (Intel Xeon).", "r²SCAN and HSE06 bands of a free sheet in VASP, on 14×10 k-points (4 atoms): 232 s on 16 vCPUs (AMD EPYC).", "r²SCAN bands of a free sheet with spin–orbit coupling in VASP, on 42×30 k-points (4 atoms): 852 s on 16 vCPUs (AMD EPYC).", "r²SCAN+rVV10 relaxation of a free sheet in VASP, on 10×10 k-points (3 atoms): 247 s on 16 vCPUs (Intel Xeon).", "r²SCAN and HSE06 bands of a free sheet in VASP, on 18×18 k-points (3 atoms): 421 s on 16 vCPUs (AMD EPYC).", "r²SCAN bands of a free sheet with spin–orbit coupling in VASP, on 36×36 k-points (3 atoms): 406 s on 16 vCPUs (Intel Xeon).", "r²SCAN+rVV10 search for the stack's spacing in VASP, on 4×2 k-points (54 atoms): 1,364 s on 16 vCPUs (Intel Xeon).", "r²SCAN+rVV10 relaxation of the stack in VASP, on 4×2 k-points (54 atoms): 2,167 s on 16 vCPUs (Intel Xeon).", "r²SCAN+rVV10 energy and dipole of the stack in VASP, on 4×2 k-points (54 atoms): 929 s on 16 vCPUs (AMD EPYC).", "r²SCAN+rVV10 energy and dipole of the stack's lower sheet in VASP, on 4×2 k-points (24 atoms): 273 s on 16 vCPUs (AMD EPYC).", "r²SCAN+rVV10 energy and dipole of the stack's upper sheet in VASP, on 4×2 k-points (30 atoms): 555 s on 16 vCPUs (AMD EPYC)."]}